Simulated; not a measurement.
{"material": "amorphous C₈₀H₂₀ at 2.796 g/cm³", "family": "covalent amorphous films", "design": {"base": "C", "second": "H", "second_percent": 20, "third": null, "third_percent": 0, "fourth": null, "fourth_percent": 0, "packing": 92}, "nominal_atomic_percent": {"C": 80.0, "H": 20.0}, "method": "One cell of this glass, which learned potentials quenched from the melt and DFT then relaxed. One cell's values scatter about the glass's. Springs hindered gas molecules from forming while it was hot, and where there is Si they also hinder any O from bonding to C or H. The density is an input. So fast a quench leaves far more dangling bonds than a real film has, and the composition may really crystallise or unmix. VASP then calculated the cells in r²SCAN+rVV10 at one k-point, without spin. A cell counts as relaxed if no force is over 0.15 eV/Å. A learned potential proposes how the ions follow a strain or a field, and directions in which it slides are pinned. That can leave one cell's modulus a fifth too high. The moduli are Voigt's averages, an upper bound. Neighbours are counted within 0.4 Å of the sum of their covalent radii but not across four-membered rings, and their means are over the atoms other than hydrogen. The mean bond length averages each kind of bond's median, and leaves out bonds to hydrogen. The formation energy is from the elements' crystals and molecules, whose runs had their own cutoff and k-meshes, with no correction. The electrons' responses are plain r²SCAN's. The spectrum is of independent electrons on a finer mesh, with the empty bands raised by HSE06's shift. The index is at 633 nm, from ε∞ in a finite field, with that spectrum's dispersion. A defect's absorption can pull a cell's index below √ε∞.", "check_against_measurements": {"summary": "Against measurements on deposited films, at their measured densities, this method's mean error, and its root-mean-square error in a change, were: Young's modulus 15% high and 31% (9 cases, and 4 with no value); index 31% high and 76% (10 cases, and 7 with no value); dielectric constant κ 4% low and 23% (13 cases, and 1 with no value). Over amorphous materials of all sorts, they were 1% high and 2% for 50 bond lengths, and 1% high and 13% for 53 coordination numbers. The index did no better than predicting no change. No formation energy or thermal conductivity was compared.", "properties": {"Young's modulus": {"bar": "missed, with an error in a change of 31%, against a bar of 22% and 143% for predicting no change", "least_change_taken_as_resolved": "37%"}, "dielectric constant κ": {"bar": "missed, with an error in a change of 23%, against a bar of 15% and 40% for predicting no change", "least_change_taken_as_resolved": "27%"}, "mean bond length": {"bar": "missed, with an error in a change of 2.7% among films, against a bar of 2% and 22% for predicting no change", "least_change_taken_as_resolved": "4%"}, "mean coordination number": {"bar": "missed, with an error in a change of 13% (15% among films), against a bar of 10% and 69% for predicting no change", "least_change_taken_as_resolved": "17%"}}, "failed": {"refractive index": "an error in a change of 76%, against a bar of 3.5% and 18% for predicting no change"}}, "atoms_in_the_cell": {"C": 95, "H": 24}, "density_g_per_cm3": 2.796, "youngs_modulus_gpa": 522.529, "mean_coordination": 3.621, "mean_bond_length_angstrom": 1.504, "formation_energy_ev_per_atom": 0.483, "pressure_gpa": 19.508, "bulk_modulus_gpa": 311.294, "shear_modulus_gpa": 214.109, "hse06_gap_between_levels_at_gamma_ev": 0.408, "failures": ["It gave no response to a field. Its gap in r²SCAN is under 0.25 eV, which is too narrow for a finite field."], "structure_from_the_learned_potential": {"cubic_cell_side_angstrom": 8.845, "positions_angstrom": {"C": [[2.466, 3.312, 6.28], [3.391, 0.263, 3.685], [0.42, 5.098, 6.7], [1.314, 3.216, 4.114], [8.844, 3.722, 7.007], [5.644, 8.521, 1.648], [8.586, 6.494, 8.049], [3.408, 7.692, 3.891], [3.471, 0.586, 1.09], [2.481, 1.167, 0.04], [3.716, 3.175, 0.301], [0.409, 4.272, 4.466], [0.856, 5.414, 5.23], [8.266, 1.193, 5.914], [0.741, 1.531, 6.381], [4.271, 5.372, 0.176], [4.574, 8.755, 0.604], [6.125, 3.646, 8.269], [7.051, 8.363, 1.142], [7.444, 2.767, 3.803], [2.938, 3.335, 1.646], [8.568, 7.881, 8.284], [3.088, 4.935, 4.415], [8.14, 6.08, 6.598], [6.092, 8.151, 7.574], [7.394, 4.153, 1.731], [1.179, 2.445, 2.853], [2.656, 7.017, 0.926], [5.929, 2.242, 2.092], [5.871, 6.758, 7.014], [7.874, 7.899, 2.109], [3.864, 1.021, 2.448], [4.724, 4.134, 8.768], [8.742, 4.817, 1.783], [8.585, 6.555, 5.192], [1.155, 1.728, 0.679], [2.667, 7.264, 5.21], [8.167, 0.059, 5.173], [5.925, 1.714, 6.786], [3.983, 5.292, 3.203], [1.372, 7.689, 1.05], [7.288, 2.739, 2.288], [6.416, 4.285, 6.872], [1.789, 0.479, 6.49], [3.492, 2.313, 6.82], [2.9, 4.83, 2.094], [1.747, 4.924, 8.828], [1.545, 8.137, 5.642], [0.751, 4.11, 0.772], [8.578, 3.515, 8.595], [7.522, 3.535, 6.157], [6.808, 5.69, 7.15], [5.617, 0.248, 6.423], [4.815, 2.491, 6.274], [0.52, 7.741, 2.253], [3.301, 2.231, 8.299], [7.287, 4.227, 0.201], [3.713, 2.512, 2.683], [4.28, 6.813, 3.253], [3.181, 0.961, 6.175], [3.751, 7.423, 6.221], [5.007, 2.869, 4.896], [6.031, 0.844, 3.971], [7.046, 8.659, 4.3], [3.647, 2.537, 4.217], [1.089, 5.822, 7.839], [4.132, 8.746, 6.769], [7.088, 2.107, 5.912], [7.129, 5.181, 3.919], [7.554, 1.338, 8.517], [2.666, 3.531, 4.711], [6.33, 2.164, 4.552], [4.692, 6.467, 6.392], [7.357, 5.688, 8.578], [6.264, 2.079, 8.205], [5.575, 7.283, 2.581], [7.828, 4.001, 4.569], [1.095, 2.814, 6.64], [8.673, 2.036, 8.81], [7.348, 8.653, 8.514], [4.77, 8.495, 8.15], [1.486, 2.95, 1.477], [0.991, 8.297, 8.672], [7.043, 7.527, 3.332], [2.883, 5.553, 0.784], [3.299, 1.161, 4.685], [6.462, 4.822, 2.686], [5.156, 4.476, 2.72], [7.54, 6.403, 4.157], [1.872, 0.187, 7.957], [4.974, 3.124, 2.352], [5.763, 8.692, 5.021], [2.263, 5.851, 4.964], [5.452, 0.9, 2.539], [0.289, 7.896, 5.269]], "H": [[1.008, 2.364, 4.736], [5.838, 6.464, 1.927], [1.836, 1.596, 2.972], [4.848, 6.267, 0.058], [8.199, 2.029, 4.029], [1.951, 5.026, 2.564], [5.514, 1.688, 0.025], [0.908, 0.931, 1.361], [4.536, 5.499, 5.961], [2.214, 4.172, 8.224], [2.697, 4.272, 6.722], [3.061, 7.394, 0.001], [0.866, 8.574, 2.892], [1.788, 6.566, 7.454], [0.733, 6.884, 2.892], [7.982, 2.048, 1.85], [6.787, 6.296, 0.421], [0.253, 1.927, 2.868], [5.513, 4.27, 6.314], [0.317, 4.8, 2.803], [8.587, 5.855, 1.542], [5.148, 3.943, 4.733], [5.184, 7.844, 4.777], [3.319, 7.312, 1.726]]}}, "structure_relaxed_by_dft": {"cubic_cell_side_angstrom": 8.845, "positions_angstrom": {"C": [[2.456, 3.321, 6.295], [3.395, 0.25, 3.707], [0.413, 5.107, 6.708], [1.292, 3.204, 4.124], [8.821, 3.738, 7.017], [5.629, 8.477, 1.642], [8.595, 6.476, 8.132], [3.427, 7.675, 3.885], [3.173, 0.38, 1.129], [2.447, 1.196, 0.017], [3.727, 3.14, 0.319], [0.403, 4.281, 4.458], [0.858, 5.422, 5.242], [8.245, 1.209, 5.917], [0.729, 1.565, 6.352], [4.276, 5.324, 0.16], [4.487, 8.647, 0.613], [6.128, 3.634, 8.261], [7.074, 8.374, 1.129], [7.417, 2.772, 3.777], [2.926, 3.314, 1.655], [8.615, 7.86, 8.339], [3.079, 4.932, 4.433], [8.143, 6.089, 6.624], [6.1, 8.188, 7.586], [7.381, 4.142, 1.731], [1.155, 2.443, 2.845], [2.782, 6.938, 0.862], [5.905, 2.204, 2.053], [5.871, 6.788, 7.027], [7.949, 7.946, 2.086], [3.791, 0.975, 2.449], [4.734, 4.095, 8.764], [8.729, 4.839, 1.793], [8.6, 6.563, 5.198], [1.133, 1.761, 0.641], [2.668, 7.264, 5.198], [8.152, 0.078, 5.194], [5.921, 1.727, 6.771], [3.984, 5.269, 3.232], [1.738, 7.976, 1.161], [7.271, 2.729, 2.26], [6.404, 4.296, 6.869], [1.779, 0.516, 6.445], [3.485, 2.322, 6.828], [2.908, 4.8, 2.103], [1.746, 4.889, 8.829], [1.552, 8.161, 5.594], [0.73, 4.129, 0.778], [8.554, 3.541, 8.589], [7.51, 3.554, 6.139], [6.818, 5.704, 7.162], [5.613, 0.264, 6.412], [4.807, 2.509, 6.278], [0.662, 7.88, 2.303], [3.317, 2.213, 8.309], [7.266, 4.231, 0.204], [3.682, 2.474, 2.67], [4.311, 6.799, 3.261], [3.181, 0.978, 6.182], [3.704, 7.427, 6.281], [4.983, 2.88, 4.869], [6.019, 0.832, 3.95], [7.046, 8.664, 4.289], [3.632, 2.536, 4.207], [1.101, 5.802, 7.856], [4.133, 8.772, 6.782], [7.067, 2.127, 5.892], [7.117, 5.203, 3.918], [7.556, 1.35, 8.485], [2.64, 3.521, 4.71], [6.306, 2.165, 4.529], [4.679, 6.491, 6.438], [7.341, 5.684, 8.598], [6.267, 2.081, 8.191], [5.613, 7.26, 2.587], [7.81, 4.016, 4.557], [1.085, 2.829, 6.675], [8.661, 2.062, 8.774], [7.37, 8.666, 8.505], [4.76, 8.552, 8.176], [1.459, 2.964, 1.474], [1.06, 8.301, 8.677], [7.088, 7.538, 3.316], [2.887, 5.49, 0.775], [3.32, 1.155, 4.702], [6.431, 4.811, 2.699], [5.144, 4.428, 2.741], [7.573, 6.41, 4.143], [1.82, 0.225, 7.914], [4.954, 3.086, 2.323], [5.766, 8.685, 5.016], [2.257, 5.856, 4.973], [5.418, 0.863, 2.505], [0.288, 7.904, 5.289]], "H": [[0.97, 2.357, 4.752], [5.881, 6.431, 1.936], [1.831, 1.607, 2.965], [4.848, 6.226, 0.062], [8.178, 2.049, 4.009], [1.956, 5.004, 2.569], [5.516, 1.691, 0.016], [0.856, 0.967, 1.318], [4.514, 5.518, 6.007], [2.188, 4.109, 8.239], [2.692, 4.293, 6.717], [3.084, 7.238, 8.714], [0.864, 8.674, 3.029], [1.801, 6.544, 7.474], [0.859, 6.973, 2.881], [7.977, 2.053, 1.823], [6.763, 6.307, 0.424], [0.237, 1.908, 2.85], [5.491, 4.297, 6.314], [0.317, 4.819, 2.802], [8.556, 5.889, 1.578], [5.132, 3.956, 4.743], [5.189, 7.822, 4.807], [3.609, 7.136, 1.521]]}}, "run_times": ["melt and quenches on learned NEPs in LAMMPS, and an anneal on PET-MAD-S 1.6, 6 runs (113 to 119 atoms): 4,083 to 4,361 s each on 4 vCPUs (Intel Xeon).", "r²SCAN+rVV10 relaxation in VASP, 6 runs (113 to 119 atoms): 299 to 3,768 s each on 16 vCPUs (AMD EPYC).", "r²SCAN response to a field in VASP, with no result, 3 runs: 25 to 49 s each on 16 vCPUs (Intel Xeon).", "r²SCAN+rVV10 elastic constants in VASP, 6 runs (113 to 119 atoms): 377 to 1,240 s each on 16 vCPUs (AMD EPYC, Intel Xeon).", "HSE06 levels in VASP, 4 runs (113 to 119 atoms): 72 to 597 s each on 16 vCPUs (AMD EPYC, Intel Xeon).", "r²SCAN optical spectrum in VASP, 4 runs (113 to 119 atoms): 299 to 668 s each on 16 vCPUs (AMD EPYC, Intel Xeon).", "r²SCAN response to a field in VASP (113 atoms): 1,579 s on 16 vCPUs (AMD EPYC).", "r²SCAN+rVV10 force constants in VASP (113 atoms): 243 s on 16 vCPUs (Intel Xeon)."]}